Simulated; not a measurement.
{"formula": "Sr3Au2In4", "space_group": "C2/m", "property": "Bader charges", "method": {"name": "r²SCAN, with Bader's analysis of the density", "program": "our DFT code", "known_error": "In our tests on over 100 crystals, our DFT code's and VASP's mean charges of an element differed by 0.01 e in the median, and by about 0.3 e at most, in perchlorates, where our DFT code's match a calculation with all the electrons."}, "notes": ["A Bader charge is not an oxidation state: in a salt it's usually smaller, and in an alloy it also counts how the atoms share the space.", "Our own script averages the atoms' charges, and gives any maximum of the density on a bond between two like atoms of a non-metal or metalloid to those atoms.", "Electrons between the atoms, as in an electride, count as an atom's unless the density has a maximum there.", "The values leave out spin–orbit coupling."], "structure": {"cell": {"a": 11.858, "b": 4.81, "c": 9.548, "beta": 112.14}, "sites": [["Sr", "2a", 0, 0, 0], ["Sr", "4i", 0.3155, 0, 0.3615], ["Au", "4i", 0.4011, 0, 0.7328], ["In", "4i", 0.0152, 0, 0.3525], ["In", "4i", 0.2546, 0, 0.9129]], "relaxed_in": "r²SCAN", "starting_structure": "a calculated one from the Alexandria database"}, "values": {"mean_charges_e": {"Sr": 1.38, "Au": -1.24, "In": -0.41}, "mean_basin_volumes_Å3": {"Sr": 20.1, "Au": 34.2, "In": 30.9}}, "ground_state": {"method": "r²SCAN", "program": "our DFT code", "energy_above_hull_meV_per_atom": 14, "magnetic_order": "none"}, "run_times": {"this_property": ["Our DFT code, r²SCAN single point with Bader charges (9 atoms, 400 k-points): 14 s on 16 vCPUs (AMD EPYC)."]}}